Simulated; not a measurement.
{"formula": "MgZnNI", "space_group": "Pnma", "property": "Bader charges", "method": {"name": "r²SCAN, with Bader's analysis of the density", "program": "our DFT code", "known_error": "In our tests on over 100 crystals, our DFT code's and VASP's mean charges of an element differed by 0.01 e in the median, and by about 0.3 e at most, in perchlorates, where our DFT code's match a calculation with all the electrons."}, "notes": ["A Bader charge is not an oxidation state: in a salt it's usually smaller, and in an alloy it also counts how the atoms share the space.", "Our own script averages the atoms' charges, and gives any maximum of the density on a bond between two like atoms of a non-metal or metalloid to those atoms.", "The values leave out spin–orbit coupling.", "The remaining notes are on the crystal's structure and ground state.", "The gap in r²SCAN is typically 20 to 30% too narrow, by our tests."], "values": {"mean_charges_e": {"Mg": 1.69, "Zn": 0.96, "N": -1.84, "I": -0.82}, "mean_basin_volumes_Å3": {"Mg": 6.4, "Zn": 14.8, "N": 19.5, "I": 42.5}}, "structure": {"cell": {"a": 6.659, "b": 6.071, "c": 8.229}, "sites": [["Mg", "4c", 0.1492, 0.25, 0.3145], ["Zn", "4a", 0, 0, 0], ["N", "4c", 0.448, 0.25, 0.3738], ["I", "4c", 0.424, 0.25, 0.8762]], "relaxed_in": "r²SCAN", "starting_structure": "a calculated one, made by putting other elements into a structure from the Materials Project or the Crystallography Open Database and relaxing it with the learned potential PET-OMat"}, "ground_state": {"method": "r²SCAN", "program": "our DFT code", "energy_above_hull_meV_per_atom": 2, "magnetic_order": "none"}, "run_times": {"this_property": ["Our DFT code, r²SCAN single point with Bader charges (16 atoms, 120 k-points): 47 s on 4 vCPUs (Intel Xeon)."]}}